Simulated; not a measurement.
{"formula": "Mg14ZrAl", "space_group": "P-6m2", "property": "relaxed structure and formation energy", "method": {"name": "r²SCAN", "program": "dft", "known_error": "On alloys and other crystals with few anions or none in our tests, it missed measured formation enthalpies by 0.05 eV per atom and volumes by 1.5% on average. Its competing phases and elements may have used any of our builds. Put on one zero, their energies agreed within 0.13 meV per atom in nine of ten, but about one magnetic run in fifty ended in another state."}, "notes": ["A learned potential took the relaxation's first steps, and DFT finished it. No distortion of lower symmetry was looked for, except any that an order of spins or orbitals brings, so the crystal may be unstable against one.", "The hull is built from a list of measured and predicted phases of these elements, in the same method. Most of those were relaxed by a learned potential and then loosely by DFT, which in a few left the potential's cell as it was.", "In our tests the cohesive energies of 22 transition metals missed by 0.4 eV per atom on average, and a compound carries its elements' errors in proportion.", "The states at the Fermi level are averaged over about 0.1 eV.", "A label such as Mg1 counts that element's sites, in the structure's order.", "The formation energy is relative to hcp Mg, ω-Zr (lower in r²SCAN than its usual form) and fcc Al.", "The relaxed crystal is itself among the listed phases, one from the Materials Project."], "caution": "Some of these results are doubtful; see the notes after them.", "values": {"formation_energy_eV_per_atom": 0.021, "energy_above_hull_meV_per_atom": 89, "cohesive_energy_eV_per_atom": 2.06, "band_gap_eV": 0.0, "states_at_fermi_level_per_eV_per_atom": 0.37, "unenhanced_sommerfeld_coefficient_mJ_per_K2_per_mol_of_atoms": 0.86, "density_g_per_cm3": 2.16, "volume_Å3_per_atom": 22.02, "magnetic_order": "ferromagnetic", "kind_of_order_is_decided_in_this_method": false, "net_moment_μB_per_formula_unit": 0.34, "dimensions_of_bonding": 3, "is_polar": false, "nearest_neighbours_Å": {"Mg–Al": 3.06, "Mg–Mg": 3.07, "Mg–Zr": 3.13}, "neighbours": {"Mg1": "12 Mg (3 at 3.09, 6 at 3.17 and 3 at 3.19 Å) [anticuboctahedron]", "Mg2": "10 Mg at 3.08 to 3.26 Å and 2 Zr at 3.17 Å [anticuboctahedron]", "Mg3": "10 Mg at 3.12 to 3.20 Å and 2 Al at 3.17 Å [anticuboctahedron]", "Mg4": "1 Al at 3.06 Å, 10 Mg at 3.07 to 3.26 Å and 1 Zr at 3.13 Å [anticuboctahedron]", "Zr": "12 Mg (6 at 3.13 and 6 at 3.17 Å) [anticuboctahedron]", "Al": "12 Mg (6 at 3.06 and 6 at 3.17 Å) [anticuboctahedron]"}, "lowest_mixture_of_other_formulas": [{"formula": "Mg", "share_of_atoms": 0.875}, {"formula": "Zr6Al7", "space_group": "R-3m", "share_of_atoms": 0.081, "formation_energy_eV_per_atom": -0.558, "structure_is_by_analogy": true}, {"formula": "Zr4Al3", "space_group": "P6/mmm", "share_of_atoms": 0.044, "formation_energy_eV_per_atom": -0.512, "structure_is_from": "the Materials Project"}], "energy_above_that_mixture_meV_per_atom": 89}, "structure": {"cell": {"a": 6.331, "c": 10.152}, "sites": [["Mg", "2g", 0, 0, 0.2412], ["Mg", "3j", 0.8286, 0.1714, 0], ["Mg", "3k", 0.8354, 0.1646, 0.5], ["Mg", "6n", 0.495, 0.505, 0.2541], ["Zr", "1c", "1/3", "2/3", 0], ["Al", "1d", "1/3", "2/3", 0.5]], "relaxed_in": "r²SCAN", "before_relaxation": {"source": "a calculated one from the Alexandria database", "space_group": "P-6m2", "cell": {"a": 6.371, "c": 10.148}, "sites": [["Mg", "2g", 0, 0, 0.242], ["Mg", "3j", 0.8291, 0.1709, 0], ["Mg", "3k", 0.8351, 0.1649, 0.5], ["Mg", "6n", 0.4948, 0.5052, 0.2519], ["Zr", "1c", "1/3", "2/3", 0], ["Al", "1d", "1/3", "2/3", 0.5]]}}, "notes_on_the_results": {"notes": ["Another structure of this formula, one from the Materials Project in space group Amm2, lies 21 meV per atom below the crystal. That structure has a formation energy of 0.001 eV per atom and 21.9 Å³ per atom, and is listed with 16 atoms in its primitive cell. On its own mesh of k-points, that structure's gap is zero in r²SCAN.", "The magnetic order is undecided, since the lowest states are too close to rank with confidence. DFT often gives a metal weak moments that the real one lacks, so this one's may not be real."]}, "run_times": {"relaxation_and_ground_state": ["The learned potential PET-MAD, first guess at the structure, which DFT may not use (16 atoms): 12 s on 4 vCPUs (AMD EPYC).", "r²SCAN single point, 3 runs (16 atoms): from 33 s (48 k-points, spin-polarised) to 2.1 min (144 k-points, spin-polarised, light settings) on 4 vCPUs (Intel Xeon), summing to 3.2 min.", "r²SCAN single point, 8 runs: from 10 s (32 atoms, 72 k-points, spin-polarised, light settings) to 1.8 min (32 atoms, 378 k-points, spin-polarised) on 16 vCPUs, summing to 5.5 min.", "r²SCAN relaxation, 3 runs (16 atoms, spin-polarised): from 26 s to 63 s (both of those: 144 k-points, 5 steps) on 16 vCPUs (Intel Xeon), summing to 2.2 min.", "r²SCAN single point with band energies (16 atoms, 756 k-points, bands at 88 k-points, spin-polarised): 57 s on 16 vCPUs (Intel Xeon).", "Together these used 2.5 vCPU-hours."]}}